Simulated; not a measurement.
{"formula": "FeIr2", "space_group": "Cmcm", "property": "surface energy and work function", "of": {"face": "(0 2 1)", "termination": "Fe, with Ir at 0.97 Å beneath it as cut"}, "method": {"name": "r²SCAN on a slab", "program": "dft", "known_error": "In our r²SCAN tests on four faces of Fe and Ni, work functions were 0.25 to 1.0 eV too low, and Fe's mean surface energy matched measurement; other magnets' are untested."}, "notes": ["The slab was started in the crystal's magnetic order, and no other was tried at the face.", "The surface stress is rough: in our test on one face of a metal, it went from 0.8 to 1.9 N/m with the mesh and the thickness.", "The moments are sizes, for each element's outermost atoms, however deep those lie. Each is within a sphere whose radius is about 0.4 of its atom's shortest bond, so a change in that bond at the face changes the value by that alone.", "The cut breaks 45.1 Fe–Ir (2.66 to 2.72 Å) and 13.5 Ir–Ir (2.64 to 2.73 Å) bonds per nm², for the two new faces together.", "The slab is bare and stoichiometric. A learned potential (PET-OMat) chose its cut and starting positions, from which r²SCAN relaxed it. A reconstruction may have been missed, and no other thickness was tried.", "The values leave out spin–orbit coupling.", "The remaining notes are on the crystal's structure and ground state.", "r²SCAN puts the magnetic metals Cr, Fe and Co too low in energy beside many of their compounds, so one that has been made can seem unstable, most of all where that element is among its competing phases.", "A non-collinear magnetic order, of which none was calculated, may be lower.", "r²SCAN can give a metal moments that are too large, or that the real one lacks, and can choose the wrong order."], "caution": "The crystal's structure or ground state is in some doubt; see the notes after the results.", "structure": {"cell": {"a": 2.724, "b": 13.809, "c": 4.331}, "sites": [["Fe", "4c", 0, 0.1082, 0.25], ["Ir", "4c", 0, 0.4422, 0.25], ["Ir", "4c", 0, 0.7738, 0.25]], "relaxed_in": "r²SCAN", "starting_structure": "a calculated one from the Alexandria database", "slab": {"atoms": 24, "thickness_A": 14.7, "surface_cell": {"a": 2.72, "b": 8.25, "gamma": 99.5}}}, "values": {"surface_energy_J_per_m2": 2.55, "work_function_eV": 4.43, "tensile_surface_stress_averaged_over_directions_N_per_m": 0.7, "outer_atoms_move_out_from_slab_middle_A": {"Fe": -0.17}, "moment_within_spheres_of_topmost_atoms_μB": {"Fe": 3.17}, "their_moment_within_spheres_in_the_crystal_μB": {"Fe": 3.04}}, "ground_state": {"method": "r²SCAN", "program": "dft", "energy_above_hull_meV_per_atom": 96, "magnetic_order": "antiferromagnetic"}, "notes_on_the_results": {"notes": ["The remaining notes are on the crystal's structure and ground state.", "Another structure of this formula, one from Alexandria in space group C2/m, lies 46 meV per atom below the crystal.", "In its magnetic order, a distortion strains the crystal by up to 0.2% and shifts atoms by up to 0.02 Å, which is averaged out in the structure that is given."]}, "run_times": {"this_property": ["The learned potential PET-OMat, first guess at the structure, which DFT may not use (12 atoms): 13 s on 4 vCPUs (AMD EPYC).", "The learned potential PET-OMat, screening and relaxations of candidate slabs, 3 runs (at most 96 atoms): from 37 s (1 face) to 2.0 min (13 faces) on 16 vCPUs, summing to 3.4 min.", "r²SCAN relaxation in a fixed cell, 4 runs (spin-polarised, cell with vacuum): from 40 s (36 atoms, 42 k-points, 5 steps) to 5.8 min (24 atoms, 70 k-points, 5 steps) on 16 vCPUs, summing to 8.9 min.", "r²SCAN single point, 7 runs (spin-polarised): from 46 s (24 atoms, 140 k-points, cell with vacuum) to 2.8 min (12 atoms, 1,400 k-points) on 16 vCPUs, summing to 13 min.", "Together these used 6.8 vCPU-hours.", "These runs were for 4 cuts of its faces together."]}}